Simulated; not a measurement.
{"series": "On α-AlF₃(01-12) with one added AlF₃ unit, Si(CH₃)₃L hands one L to one Al atom, and leaves with one of the surface's halogen atoms", "what_changes": "the ligand L", "about": "These values are gathered from the members' own records, and the series may have further members that aren't given here. A pair of members is compared in the methods that have both. The methods disagree on it if two put it in opposite orders, each by more than any stated margin, and it's otherwise too close to tell if one is within that margin. Signs are counted likewise. A percentage is null where the mean size is within the margin. Agreement between methods doesn't show that they're right.", "quantities": [{"quantity": "the barrier from the lowest earlier minimum on the surface to the saddle, in eV", "methods_and_checks": ["A model of a step in thermal atomic layer etching. Materials and reagents are varied systematically, so this pair needn't be a known or workable etch. A star marks what is bound to the surface. Each gas is the one written molecule, though some would condense or form dimers, as those of Al and Ga do strongly. Plane-wave PAW DFT on slabs in the DFT code, with no zero-point terms. A learned potential proposed the structures, r²SCAN+rVV10 converged them, and any other method is a single point on those. This sort missed our check against the temperatures at which chlorosilanes begin to exchange Cl for F on fluoride powders, which tests only an order. Over 14 cases, the path's highest point over the free reagent in r²SCAN+rVV10 put 16 of 22 like pairs (73%) in the measured order, where the mark was 75% and chance gives 50%. No other reagent or sort of surface was tested. Si(CH₃)₄, which doesn't react, lay above SiCl₄ on 5 of the 5 fluorides that have both values, where the mark was 5 of 6. No single step's measured barrier was found. RPBE has no dispersion term, so can put a state that dispersion binds, as it does a large adsorbed molecule, far too high. The methods' agreement is therefore also counted without it. A search with twice the effort and another seed led DFT to a highest saddle or a product over 0.1 eV lower in 8 of 28 repeated cases (by up to 1.19 eV), and to another sort of outcome in 3. On bare oxides alone, it found a lower one in 4 of 7. "], "members": [{"member": "CH₃", "note": "F* + Si(CH₃)₄ → CH₃* + SiF(CH₃)₃. Si goes to a bridging F of the same Al atom. No path was converged up to one of its minima, so a higher saddle may lie there. Its own record lists a doubt. It counts from the gas bound at another site.", "r²SCAN+rVV10": 1.57, "HSE06-D3(BJ)": 1.55, "rev-vdW-DF2": 1.32, "RPBE": 1.3, "ωB97M-V": 1.47}, {"member": "Cl", "note": "F* + SiCl(CH₃)₃ → Cl* + SiF(CH₃)₃. Si goes to a terminal F of the same Al atom. Its own record lists a doubt. It counts from the gas bound at another site.", "r²SCAN+rVV10": 1.86, "HSE06-D3(BJ)": 1.84, "rev-vdW-DF2": 1.71, "RPBE": 1.22, "ωB97M-V": 1.83}, {"member": "I", "note": "F* + SiI(CH₃)₃ → I* + SiF(CH₃)₃. Si goes to a bridging F of the same Al atom. No path was converged up to one of its minima, so a higher saddle may lie there. Its own record lists a doubt. It counts from the gas bound at another site.", "r²SCAN+rVV10": 1.6, "HSE06-D3(BJ)": 1.65, "rev-vdW-DF2": 1.46, "RPBE": 1.71, "ωB97M-V": 1.57}, {"member": "NMe₂", "note": "F* + Si(CH₃)₃(NMe₂) → NMe₂* + SiF(CH₃)₃. NMe₂ is dimethylamide. Si goes to a bridging F of the same Al atom. In r²SCAN+rVV10 this path's own products lie 1.1 eV above the saddle. Its path ends far above the lowest product."}], "agreement": {"margin": 0.03, "all methods but RPBE": {"on_each_member's_sign": {"agree": 3, "disagree": 0}, "on_each_pair's_order": {"agree": 2, "disagree": 0, "too_close_to_tell": 1}}, "all methods": {"on_each_member's_sign": {"agree": 3, "disagree": 0}, "on_each_pair's_order": {"agree": 0, "disagree": 2, "too_close_to_tell": 1}}, "HSE06-D3(BJ) against r²SCAN+rVV10": {"on_each_member's_sign": {"agree": 3, "disagree": 0}, "on_each_pair's_order": {"agree": 2, "disagree": 0, "too_close_to_tell": 1}, "mean_difference": 0.00333, "mean_absolute_difference_as_percent_of_the_mean_size": 1.8, "mean_absolute_difference_in_changes_between_members_as_percent_of_their_mean_size": 24.1}, "rev-vdW-DF2 against r²SCAN+rVV10": {"on_each_member's_sign": {"agree": 3, "disagree": 0}, "on_each_pair's_order": {"agree": 2, "disagree": 0, "too_close_to_tell": 1}, "mean_difference": -0.18, "mean_absolute_difference_as_percent_of_the_mean_size": 10.7, "mean_absolute_difference_in_changes_between_members_as_percent_of_their_mean_size": 37.9}, "ωB97M-V against r²SCAN+rVV10": {"on_each_member's_sign": {"agree": 3, "disagree": 0}, "on_each_pair's_order": {"agree": 2, "disagree": 0, "too_close_to_tell": 1}, "mean_difference": -0.0533, "mean_absolute_difference_as_percent_of_the_mean_size": 3.2, "mean_absolute_difference_in_changes_between_members_as_percent_of_their_mean_size": 24.1}, "RPBE against r²SCAN+rVV10": {"on_each_member's_sign": {"agree": 3, "disagree": 0}, "on_each_pair's_order": {"agree": 0, "disagree": 2, "too_close_to_tell": 1}, "mean_difference": -0.267, "mean_absolute_difference_as_percent_of_the_mean_size": 20.3, "mean_absolute_difference_in_changes_between_members_as_percent_of_their_mean_size": 258.6}}}, {"quantity": "the largest rise on the whole way from the reactants to the products, any desorption included, in eV", "methods_and_checks": ["A model of a step in thermal atomic layer etching. Materials and reagents are varied systematically, so this pair needn't be a known or workable etch. A star marks what is bound to the surface. Each gas is the one written molecule, though some would condense or form dimers, as those of Al and Ga do strongly. Plane-wave PAW DFT on slabs in the DFT code, with no zero-point terms. A learned potential proposed the structures, r²SCAN+rVV10 converged them, and any other method is a single point on those. This sort missed our check against the temperatures at which chlorosilanes begin to exchange Cl for F on fluoride powders, which tests only an order. Over 14 cases, the path's highest point over the free reagent in r²SCAN+rVV10 put 16 of 22 like pairs (73%) in the measured order, where the mark was 75% and chance gives 50%. No other reagent or sort of surface was tested. Si(CH₃)₄, which doesn't react, lay above SiCl₄ on 5 of the 5 fluorides that have both values, where the mark was 5 of 6. No single step's measured barrier was found. RPBE has no dispersion term, so can put a state that dispersion binds, as it does a large adsorbed molecule, far too high. The methods' agreement is therefore also counted without it. A search with twice the effort and another seed led DFT to a highest saddle or a product over 0.1 eV lower in 8 of 28 repeated cases (by up to 1.19 eV), and to another sort of outcome in 3. On bare oxides alone, it found a lower one in 4 of 7. "], "members": [{"member": "CH₃", "note": "F* + Si(CH₃)₄ → CH₃* + SiF(CH₃)₃. Si goes to a bridging F of the same Al atom. No path was converged up to one of its minima, so a higher saddle may lie there. Its path ends far above the lowest product."}, {"member": "Cl", "note": "F* + SiCl(CH₃)₃ → Cl* + SiF(CH₃)₃. Si goes to a terminal F of the same Al atom. Its own record lists a doubt. It counts from the gas bound at another site.", "r²SCAN+rVV10": 1.86, "HSE06-D3(BJ)": 1.84, "rev-vdW-DF2": 1.71, "RPBE": 1.26, "ωB97M-V": 1.83}, {"member": "I", "note": "F* + SiI(CH₃)₃ → I* + SiF(CH₃)₃. Si goes to a bridging F of the same Al atom. No path was converged up to one of its minima, so a higher saddle may lie there. Its own record lists a doubt. It counts from the gas bound at another site.", "r²SCAN+rVV10": 1.6, "HSE06-D3(BJ)": 1.65, "rev-vdW-DF2": 1.46, "RPBE": 1.74, "ωB97M-V": 1.57}, {"member": "NMe₂", "note": "F* + Si(CH₃)₃(NMe₂) → NMe₂* + SiF(CH₃)₃. NMe₂ is dimethylamide. Si goes to a bridging F of the same Al atom. In r²SCAN+rVV10 this path's own products lie 1.1 eV above the saddle. Its path ends far above the lowest product."}], "agreement": {"margin": 0.03, "all methods but RPBE": {"on_each_member's_sign": {"agree": 2, "disagree": 0}, "on_each_pair's_order": {"agree": 1, "disagree": 0}}, "all methods": {"on_each_member's_sign": {"agree": 2, "disagree": 0}, "on_each_pair's_order": {"agree": 0, "disagree": 1}}, "HSE06-D3(BJ) against r²SCAN+rVV10": {"on_each_member's_sign": {"agree": 2, "disagree": 0}, "on_each_pair's_order": {"agree": 1, "disagree": 0}, "mean_difference": 0.015, "mean_absolute_difference_as_percent_of_the_mean_size": 2.0, "mean_absolute_difference_in_changes_between_members_as_percent_of_their_mean_size": 26.9}, "rev-vdW-DF2 against r²SCAN+rVV10": {"on_each_member's_sign": {"agree": 2, "disagree": 0}, "on_each_pair's_order": {"agree": 1, "disagree": 0}, "mean_difference": -0.145, "mean_absolute_difference_as_percent_of_the_mean_size": 8.4, "mean_absolute_difference_in_changes_between_members_as_percent_of_their_mean_size": 3.8}, "ωB97M-V against r²SCAN+rVV10": {"on_each_member's_sign": {"agree": 2, "disagree": 0}, "on_each_pair's_order": {"agree": 1, "disagree": 0}, "mean_difference": -0.03, "mean_absolute_difference_as_percent_of_the_mean_size": 1.7, "mean_absolute_difference_in_changes_between_members_as_percent_of_their_mean_size": 0.0}, "RPBE against r²SCAN+rVV10": {"on_each_member's_sign": {"agree": 2, "disagree": 0}, "on_each_pair's_order": {"agree": 0, "disagree": 1}, "mean_difference": -0.23, "mean_absolute_difference_as_percent_of_the_mean_size": 21.4, "mean_absolute_difference_in_changes_between_members_as_percent_of_their_mean_size": 284.6}}}, {"quantity": "the saddle's energy from the gas, in eV", "methods_and_checks": ["A model of a step in thermal atomic layer etching. Materials and reagents are varied systematically, so this pair needn't be a known or workable etch. A star marks what is bound to the surface. Each gas is the one written molecule, though some would condense or form dimers, as those of Al and Ga do strongly. Plane-wave PAW DFT on slabs in the DFT code, with no zero-point terms. A learned potential proposed the structures, r²SCAN+rVV10 converged them, and any other method is a single point on those. This sort missed our check against the temperatures at which chlorosilanes begin to exchange Cl for F on fluoride powders, which tests only an order. Over 14 cases, the path's highest point over the free reagent in r²SCAN+rVV10 put 16 of 22 like pairs (73%) in the measured order, where the mark was 75% and chance gives 50%. No other reagent or sort of surface was tested. Si(CH₃)₄, which doesn't react, lay above SiCl₄ on 5 of the 5 fluorides that have both values, where the mark was 5 of 6. No single step's measured barrier was found. RPBE has no dispersion term, so can put a state that dispersion binds, as it does a large adsorbed molecule, far too high. The methods' agreement is therefore also counted without it. A search with twice the effort and another seed led DFT to a highest saddle or a product over 0.1 eV lower in 8 of 28 repeated cases (by up to 1.19 eV), and to another sort of outcome in 3. On bare oxides alone, it found a lower one in 4 of 7. "], "members": [{"member": "CH₃", "note": "F* + Si(CH₃)₄ → CH₃* + SiF(CH₃)₃. Si goes to a bridging F of the same Al atom. No path was converged up to one of its minima, so a higher saddle may lie there. Its own record lists a doubt.", "r²SCAN+rVV10": 0.65, "HSE06-D3(BJ)": 0.67, "rev-vdW-DF2": 0.6, "RPBE": 1.47, "ωB97M-V": 0.59}, {"member": "Cl", "note": "F* + SiCl(CH₃)₃ → Cl* + SiF(CH₃)₃. Si goes to a terminal F of the same Al atom. Its own record lists a doubt.", "r²SCAN+rVV10": 0.71, "HSE06-D3(BJ)": 0.76, "rev-vdW-DF2": 0.75, "RPBE": 1.26, "ωB97M-V": 0.7}, {"member": "I", "note": "F* + SiI(CH₃)₃ → I* + SiF(CH₃)₃. Si goes to a bridging F of the same Al atom. No path was converged up to one of its minima, so a higher saddle may lie there. Its own record lists a doubt.", "r²SCAN+rVV10": 0.59, "HSE06-D3(BJ)": 0.59, "rev-vdW-DF2": 0.59, "RPBE": 1.74, "ωB97M-V": 0.56}, {"member": "NMe₂", "note": "F* + Si(CH₃)₃(NMe₂) → NMe₂* + SiF(CH₃)₃. NMe₂ is dimethylamide. Si goes to a bridging F of the same Al atom. In r²SCAN+rVV10 this path's own products lie 1.1 eV above the saddle. Its path ends far above the lowest product."}], "agreement": {"margin": 0.03, "all methods but RPBE": {"on_each_member's_sign": {"agree": 3, "disagree": 0}, "on_each_pair's_order": {"agree": 2, "disagree": 0, "too_close_to_tell": 1}}, "all methods": {"on_each_member's_sign": {"agree": 3, "disagree": 0}, "on_each_pair's_order": {"agree": 0, "disagree": 3}}, "HSE06-D3(BJ) against r²SCAN+rVV10": {"on_each_member's_sign": {"agree": 3, "disagree": 0}, "on_each_pair's_order": {"agree": 3, "disagree": 0}, "mean_difference": 0.0233, "mean_absolute_difference_as_percent_of_the_mean_size": 3.6, "mean_absolute_difference_in_changes_between_members_as_percent_of_their_mean_size": 41.7}, "rev-vdW-DF2 against r²SCAN+rVV10": {"on_each_member's_sign": {"agree": 3, "disagree": 0}, "on_each_pair's_order": {"agree": 2, "disagree": 0, "too_close_to_tell": 1}, "mean_difference": -0.00333, "mean_absolute_difference_as_percent_of_the_mean_size": 4.6, "mean_absolute_difference_in_changes_between_members_as_percent_of_their_mean_size": 75.0}, "ωB97M-V against r²SCAN+rVV10": {"on_each_member's_sign": {"agree": 3, "disagree": 0}, "on_each_pair's_order": {"agree": 2, "disagree": 0, "too_close_to_tell": 1}, "mean_difference": -0.0333, "mean_absolute_difference_as_percent_of_the_mean_size": 5.1, "mean_absolute_difference_in_changes_between_members_as_percent_of_their_mean_size": 41.7}, "RPBE against r²SCAN+rVV10": {"on_each_member's_sign": {"agree": 3, "disagree": 0}, "on_each_pair's_order": {"agree": 0, "disagree": 3}, "mean_difference": 0.84, "mean_absolute_difference_as_percent_of_the_mean_size": 129.2, "mean_absolute_difference_in_changes_between_members_as_percent_of_their_mean_size": 500.0}}}, {"quantity": "the adsorption energy, in eV", "methods_and_checks": ["A model of a step in thermal atomic layer etching. Materials and reagents are varied systematically, so this pair needn't be a known or workable etch. A star marks what is bound to the surface. Each gas is the one written molecule, though some would condense or form dimers, as those of Al and Ga do strongly. Plane-wave PAW DFT on slabs in the DFT code, with no zero-point terms. A learned potential proposed the structures, r²SCAN+rVV10 converged them, and any other method is a single point on those. This sort missed our check against the temperatures at which chlorosilanes begin to exchange Cl for F on fluoride powders, which tests only an order. Over 14 cases, the path's highest point over the free reagent in r²SCAN+rVV10 put 16 of 22 like pairs (73%) in the measured order, where the mark was 75% and chance gives 50%. No other reagent or sort of surface was tested. Si(CH₃)₄, which doesn't react, lay above SiCl₄ on 5 of the 5 fluorides that have both values, where the mark was 5 of 6. No single step's measured barrier was found. RPBE has no dispersion term, so can put a state that dispersion binds, as it does a large adsorbed molecule, far too high. The methods' agreement is therefore also counted without it. A search with twice the effort and another seed led DFT to a highest saddle or a product over 0.1 eV lower in 8 of 28 repeated cases (by up to 1.19 eV), and to another sort of outcome in 3. On bare oxides alone, it found a lower one in 4 of 7. "], "members": [{"member": "CH₃", "note": "F* + Si(CH₃)₄ → CH₃* + SiF(CH₃)₃. Its own record lists a doubt.", "r²SCAN+rVV10": -0.92, "HSE06-D3(BJ)": -0.88, "rev-vdW-DF2": -0.72, "RPBE": 0.17, "ωB97M-V": -0.88}, {"member": "Cl", "note": "F* + SiCl(CH₃)₃ → Cl* + SiF(CH₃)₃. Its own record lists a doubt.", "r²SCAN+rVV10": -1.15, "HSE06-D3(BJ)": -1.09, "rev-vdW-DF2": -0.96, "RPBE": 0.04, "ωB97M-V": -1.13}, {"member": "I", "note": "F* + SiI(CH₃)₃ → I* + SiF(CH₃)₃. Its own record lists a doubt.", "r²SCAN+rVV10": -1.01, "HSE06-D3(BJ)": -1.05, "rev-vdW-DF2": -0.87, "RPBE": 0.03, "ωB97M-V": -1.01}, {"member": "NMe₂", "note": "F* + Si(CH₃)₃(NMe₂) → NMe₂* + SiF(CH₃)₃. NMe₂ is dimethylamide. Its own record lists a doubt.", "r²SCAN+rVV10": -1.47, "HSE06-D3(BJ)": -1.41, "rev-vdW-DF2": -1.4, "RPBE": -0.5, "ωB97M-V": -1.5}], "agreement": {"margin": 0.03, "all methods but RPBE": {"on_each_member's_sign": {"agree": 4, "disagree": 0}, "on_each_pair's_order": {"agree": 6, "disagree": 0}}, "all methods": {"on_each_member's_sign": {"agree": 1, "disagree": 2, "too_close_to_tell": 1}, "on_each_pair's_order": {"agree": 5, "disagree": 0, "too_close_to_tell": 1}}, "HSE06-D3(BJ) against r²SCAN+rVV10": {"on_each_member's_sign": {"agree": 4, "disagree": 0}, "on_each_pair's_order": {"agree": 6, "disagree": 0}, "mean_difference": 0.03, "mean_absolute_difference_as_percent_of_the_mean_size": 4.4, "mean_absolute_difference_in_changes_between_members_as_percent_of_their_mean_size": 17.9}, "rev-vdW-DF2 against r²SCAN+rVV10": {"on_each_member's_sign": {"agree": 4, "disagree": 0}, "on_each_pair's_order": {"agree": 6, "disagree": 0}, "mean_difference": 0.15, "mean_absolute_difference_as_percent_of_the_mean_size": 13.2, "mean_absolute_difference_in_changes_between_members_as_percent_of_their_mean_size": 24.6}, "ωB97M-V against r²SCAN+rVV10": {"on_each_member's_sign": {"agree": 4, "disagree": 0}, "on_each_pair's_order": {"agree": 6, "disagree": 0}, "mean_difference": 0.0075, "mean_absolute_difference_as_percent_of_the_mean_size": 2.0, "mean_absolute_difference_in_changes_between_members_as_percent_of_their_mean_size": 12.8}, "RPBE against r²SCAN+rVV10": {"on_each_member's_sign": {"agree": 1, "disagree": 2, "too_close_to_tell": 1}, "on_each_pair's_order": {"agree": 5, "disagree": 0, "too_close_to_tell": 1}, "mean_difference": 1.07, "mean_absolute_difference_as_percent_of_the_mean_size": 94.3, "mean_absolute_difference_in_changes_between_members_as_percent_of_their_mean_size": 39.7}}}, {"quantity": "the reaction energy, in eV", "methods_and_checks": ["A model of a step in thermal atomic layer etching. Materials and reagents are varied systematically, so this pair needn't be a known or workable etch. A star marks what is bound to the surface. Each gas is the one written molecule, though some would condense or form dimers, as those of Al and Ga do strongly. Plane-wave PAW DFT on slabs in the DFT code, with no zero-point terms. A learned potential proposed the structures, r²SCAN+rVV10 converged them, and any other method is a single point on those. This sort missed our check against the temperatures at which chlorosilanes begin to exchange Cl for F on fluoride powders, which tests only an order. Over 14 cases, the path's highest point over the free reagent in r²SCAN+rVV10 put 16 of 22 like pairs (73%) in the measured order, where the mark was 75% and chance gives 50%. No other reagent or sort of surface was tested. Si(CH₃)₄, which doesn't react, lay above SiCl₄ on 5 of the 5 fluorides that have both values, where the mark was 5 of 6. No single step's measured barrier was found. RPBE has no dispersion term, so can put a state that dispersion binds, as it does a large adsorbed molecule, far too high. The methods' agreement is therefore also counted without it. A search with twice the effort and another seed led DFT to a highest saddle or a product over 0.1 eV lower in 8 of 28 repeated cases (by up to 1.19 eV), and to another sort of outcome in 3. On bare oxides alone, it found a lower one in 4 of 7. "], "members": [{"member": "CH₃", "note": "F* + Si(CH₃)₄ → CH₃* + SiF(CH₃)₃. The surface after is in the lowest form that was found with the ligand on that atom, and not the path's own. Its own record lists a doubt.", "r²SCAN+rVV10": 0.17, "rev-vdW-DF2": 0.14, "RPBE": 0.13, "HSE06-D3(BJ)": 0.16, "ωB97M-V": 0.13}, {"member": "Cl", "note": "F* + SiCl(CH₃)₃ → Cl* + SiF(CH₃)₃. Its own record lists a doubt.", "r²SCAN+rVV10": -0.08, "HSE06-D3(BJ)": -0.08, "rev-vdW-DF2": -0.04, "RPBE": -0.04, "ωB97M-V": -0.09}, {"member": "I", "note": "F* + SiI(CH₃)₃ → I* + SiF(CH₃)₃. The surface after is in the lowest form that was found with the ligand on that atom, and not the path's own. Its own record lists a doubt.", "r²SCAN+rVV10": -0.03, "rev-vdW-DF2": 0.0, "RPBE": 0.01, "HSE06-D3(BJ)": -0.04, "ωB97M-V": -0.06}, {"member": "NMe₂", "note": "F* + Si(CH₃)₃(NMe₂) → NMe₂* + SiF(CH₃)₃. NMe₂ is dimethylamide. The surface after is in the lowest form that was found with the ligand on that atom, and not the path's own. Its own record lists a doubt.", "r²SCAN+rVV10": -0.75, "rev-vdW-DF2": -0.7, "RPBE": -0.27, "HSE06-D3(BJ)": -0.7, "ωB97M-V": -0.78}], "agreement": {"margin": 0.03, "all methods but RPBE": {"on_each_member's_sign": {"agree": 3, "disagree": 0, "too_close_to_tell": 1}, "on_each_pair's_order": {"agree": 5, "disagree": 0, "too_close_to_tell": 1}}, "all methods": {"on_each_member's_sign": {"agree": 3, "disagree": 0, "too_close_to_tell": 1}, "on_each_pair's_order": {"agree": 5, "disagree": 0, "too_close_to_tell": 1}}, "rev-vdW-DF2 against r²SCAN+rVV10": {"on_each_member's_sign": {"agree": 3, "disagree": 0, "too_close_to_tell": 1}, "on_each_pair's_order": {"agree": 6, "disagree": 0}, "mean_difference": 0.0225, "mean_absolute_difference_as_percent_of_the_mean_size": 14.6, "mean_absolute_difference_in_changes_between_members_as_percent_of_their_mean_size": 8.9}, "HSE06-D3(BJ) against r²SCAN+rVV10": {"on_each_member's_sign": {"agree": 3, "disagree": 0, "too_close_to_tell": 1}, "on_each_pair's_order": {"agree": 6, "disagree": 0}, "mean_difference": 0.0075, "mean_absolute_difference_as_percent_of_the_mean_size": 6.8, "mean_absolute_difference_in_changes_between_members_as_percent_of_their_mean_size": 6.8}, "ωB97M-V against r²SCAN+rVV10": {"on_each_member's_sign": {"agree": 3, "disagree": 0, "too_close_to_tell": 1}, "on_each_pair's_order": {"agree": 5, "disagree": 0, "too_close_to_tell": 1}, "mean_difference": -0.0275, "mean_absolute_difference_as_percent_of_the_mean_size": 10.7, "mean_absolute_difference_in_changes_between_members_as_percent_of_their_mean_size": 3.2}, "RPBE against r²SCAN+rVV10": {"on_each_member's_sign": {"agree": 3, "disagree": 0, "too_close_to_tell": 1}, "on_each_pair's_order": {"agree": 6, "disagree": 0}, "mean_difference": 0.13, "mean_absolute_difference_as_percent_of_the_mean_size": 58.3, "mean_absolute_difference_in_changes_between_members_as_percent_of_their_mean_size": 55.5}}}]}